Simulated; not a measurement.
{"formula": "AgMg(SeO3)2", "space_group": "C2/m", "property": "altermagnetism and spin splitting", "method": {"name": "r²SCAN", "program": "dft", "known_error": "Its classing of a given order agreed with a second analysis for all 137 antiferromagnets in our tests, so it is as sure as the calculated order and structure."}, "notes": ["In the calculated order, spins are opposed in half of the Ag–Ag pairs at 4.96 Å and in all at 5.44 Å. The real crystal's pattern can be another.", "The remaining notes are on the crystal's structure and ground state.", "r²SCAN can choose the wrong magnetic order, or give one to a crystal that really has none."], "caution": "The crystal's structure or ground state is in some doubt; see the notes after the results.", "structure": {"cell": {"a": 8.291, "b": 5.443, "c": 6.5, "beta": 94.23}, "sites": [["Ag", "2a", 0, 0, 0], ["Mg", "2c", 0, 0, 0.5], ["Se", "4i", 0.3502, 0, 0.7728], ["O", "4i", 0.2437, 0, 0.5504], ["O", "8j", 0.0161, 0.2568, 0.2512]], "relaxed_in": "r²SCAN", "starting_structure": "a calculated one from the Open Quantum Materials Database"}, "values": {"is_altermagnet": false, "largest_spin_moment_within_a_sphere_μB": 0.41}, "ground_state": {"method": "r²SCAN", "program": "dft", "energy_above_hull_meV_per_atom": 83, "magnetic_order": "antiferromagnetic"}, "notes_on_the_results": {"notes": ["It isn't an altermagnet, since a translation takes one spin's atoms to the other's, which makes the two spins' bands the same at every k-point. None of the orders that were searched is one.", "The remaining notes are on the crystal's structure and ground state.", "Without a U, the gap in r²SCAN of a compound with moments on an open d shell can be several times too narrow."]}}